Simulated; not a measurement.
{"property": "binding of a point defect to a dislocation", "host": "C", "host_structure": "diamond-cubic", "dislocation": "Lomer edge dislocation", "burgers_vector": "1/2⟨110⟩, 2.52 Å long", "line": "⟨110⟩", "glide_plane": "{001}", "form": "5/7 ring (rings as seen along the line)", "defect": "interstitial H", "series": ["Interstitials at the Lomer edge dislocation in diamond, by defect", "Interstitial H at the dislocations of diamond, by dislocation", "Interstitial H at the Lomer edge dislocation in diamond-cubic elements, by host"], "definition": "The defect's energy in the perfect crystal less that at its best place found at the core, each over the same cell without it, so that a positive value means attraction. The defect is defined by the atoms added and removed, and may take any shape. The main value has the Fermi level at the middle of each method's own gap, and on each side the charge that HSE06 makes stable there, among those found. The cores' own bands keep their filling.", "cell": "A periodic cell of 560 atoms, 10.1 Å long along the line, has two straight dislocations of opposite sign. Each lies 12 Å from the nearest other, and the cell was strained to cancel its mean stress, except along the line. One dislocation takes the defect.", "method": "Plane-wave PAW DFT in our DFT code, at 0 K, with no vibrations or spin–orbit coupling. Every run has a cutoff of 330 eV (the middle of its fade, and below the program's default for many elements) and Gaussian smearing of 0.01 eV. r²SCAN relaxed the structures, at its own lattice. The values in HSE06 and a dielectric-dependent r²SCAN hybrid (17.3% exact exchange, which is 1/ε∞ in r²SCAN) are single points on those. Each supercell's energy follows our DFT code's search for lower electronic states, magnetic ones included. The reference is a perfect supercell of 576 atoms with the same length along the line. Forces are under 0.02 eV/Å, at the k-point (¼, ¼, ¼). Charged cells have Kumagai and Oba's correction, with r²SCAN's static permittivity (a mean of 5.8), and the two cells are aligned by the potential at the atoms farthest from the cores. A charge counts only where our own test finds its carriers bound to the defect, and not spread through the cell or along a core. A carrier that only a hybrid's own relaxation would trap is missed.", "search": "At the core the learned potential PET-MAD made 91 relaxations, from unlike hollows and other places and from random leaps. At each charge of the main search another learned potential relaxed 71 starts. DFT relaxed 4 structures: the lowest of those, and at other charges its own lowest. The perfect crystal was searched likewise, with 10 in DFT.", "known_errors": "This kind of calculation missed its small check against measurements. In Si, r²SCAN binds neutral O 44% and neutral B 90% more strongly than measured, and neutral Au 53% more weakly, though measurements average over sites. A weaker check of sites, mostly against images of nitride alloys, passed with 9 of 10: in eight cases in GaN, AlN and diamond (four from one experiment) r²SCAN puts the solute on the observed side of the core, as its size alone would, and in GaN it picks the dislocation that gathers more Al, but not the one that gathers more Mg. Binding energies in other hosts, and the charge levels, are unchecked. In 15 repeats, a cell with 1.8 times the atoms changed r²SCAN's binding by 0.025 eV (3%) on average, and by up to 0.08 eV (20%) for a charged dopant in GaAs. In 5, a longer line changed it by 0.016 eV (1%) on average. In 29 random cases, two searches from different seeds, one twice as wide and neither with exchanges of atoms, gave main values within 0.05 eV in 25. For a vacancy and an interstitial in SiC they differed by 0.6 and 0.7 eV (19 and 66%). In 6 cases the energy at some charge differed by over 0.1 eV, so the other charges and the levels are less sure. On 67 bindings in 14 semiconductors, r²SCAN in VASP differed by 0.024 eV (2%) on average, and at most by 0.18 eV (43%), for Cu in InP. That leaves out five in which VASP ended in another spin state, and those in which it gave no value. In 58 tests of r²SCAN, PBEsol and RPBE on small cells, these settings gave forces within 0.5% of those at 600 eV with the default cores.", "doubts": ["Some of these results are doubtful; see the notes after them."], "charge": {"at_the_core": 0, "in_the_perfect_crystal": 0}, "binding_energy_eV": {"r²SCAN": 3.92, "HSE06": 4.01, "dielectric-dependent r²SCAN hybrid": 4.05}, "by_charge": {"+1": {"r²SCAN at the core": "1 C at 1.12 Å, 0.0 μB", "r²SCAN in the perfect crystal": "2 C at 1.13 Å, 0.0 μB", "binding_eV": {"r²SCAN": 3.22, "HSE06": 3.14}}, "0": {"r²SCAN at the core": "1 C at 1.11 Å, 1.0 μB", "r²SCAN in the perfect crystal": "2 C at 1.13 Å, 1.0 μB", "binding_eV": {"r²SCAN": 3.92, "HSE06": 4.01}}, "−1": {"r²SCAN at the core": "2 C at 1.19–1.37 Å, 0.0 μB", "r²SCAN in the perfect crystal": "2 C at 1.16 Å, 0.0 μB", "binding_eV": {"r²SCAN": 4.76, "HSE06": 4.88}}}, "charge_levels": {"about": "Transitions between the charges that count, in eV above the perfect crystal's valence edge, so with no shallow, hydrogen-like ones. HSE06 has only the charges that r²SCAN makes stable, or nearly so, in or near its gap, at the core or in the crystal. The core's are given only within the window in which the clean core stays neutral, as judged by the clean array's bands and by opening a bond to trap two carriers.", "r²SCAN": {"crystal's_gap": 4.38, "in_the_perfect_crystal": {"+1/0": 0.96, "0/−1": 3.35}, "window": [0.05, 3.5], "at_the_core": {"+1/0": 0.27, "0/−1": 2.51}, "binding_eV_with_the_Fermi_level_at_the_window's_ends": [3.22, 4.76]}, "HSE06": {"crystal's_gap": 5.29, "in_the_perfect_crystal": {"+1/0": 1.51, "0/−1": 3.92}, "window": [0.03, 4.49], "at_the_core": {"+1/0": 0.65, "0/−1": 3.05}, "binding_eV_with_the_Fermi_level_at_the_window's_ends": [3.14, 4.88]}}, "by_place": {"about": "r²SCAN's binding at each unlike place that it relaxed, with the charge +1 there and in the perfect crystal. ", "columns": ["x from the core's middle (Å)", "y", "the clean site's volume (% over the crystal's)", "nearest atoms", "binding (eV)"], "rows": [[-0.5, -0.9, 14.1, "1 C at 1.12 Å", 3.22], [-2.5, 0.6, 8.0, "2 C at 1.21–1.23 Å"]]}, "structures_in_r²SCAN": {"about": "Of the main states. Atoms are given in Å from the guest, with z along the line, and at the core y normal to {001}. The crystal's nearest neighbours are 1.54 Å apart. An interstitial's clean site is the six nearest atoms of the clean cell. A Löwdin charge depends on its basis, and suits only a comparison of the two places.", "clean_core": {"period_ang": 2.52, "in_5.03_ang_of_line": {"rings_of_3_4_5_or_7_atoms": {"5": 4, "7": 4}, "atoms_without_their_four_usual_neighbours": {}}, "shortest_and_longest_bonds_ang": {"C–C": [1.44, 1.79]}, "least_and_greatest_bond_angle_deg": [98, 129]}, "at_the_core": {"ang_from_the_core's_middle": 1.1, "side": "away from the extra half-plane (stretched)", "clean_site's_Voronoi_volume_percent_over_the_crystal's": 13.6, "electron's_potential_energy_at_the_clean_site_over_the_far_atoms'_eV": -0.4, "nearest_atoms": "1 C at 1.11 Å", "host_atoms_that_moved_over_0.3_bonds": 0, "Lowdin_charge_e": 0.18, "moment_added_to_the_cell_muB": 1.0, "guest's_Hirshfeld_moment_muB": 0.04, "atoms": ["H 0.00 0.00 0.00", "C 0.85 -0.72 0.00", "C -1.40 0.44 0.00", "C 0.62 -1.58 1.26", "C 0.62 -1.58 -1.26", "C 2.17 0.21 0.00", "C -1.32 1.20 1.27", "C -1.32 1.20 -1.27", "C -2.32 -0.70 0.00", "C -0.32 2.30 1.25", "C -0.32 2.30 -1.25", "C 0.57 -0.63 2.50", "C 0.57 -0.63 -2.51", "C -1.08 0.28 2.50", "C -1.08 0.28 -2.51"]}, "in_the_perfect_crystal": {"nearest_atoms": "2 C at 1.13 Å", "host_atoms_that_moved_over_0.3_bonds": 0, "Lowdin_charge_e": 0.22, "moment_added_to_the_cell_muB": 1.0, "guest's_Hirshfeld_moment_muB": 0.04, "relaxation_volume_from_the_cell's_pressure_ang3": 5.0, "atoms": ["H 0.00 0.00 0.00", "C 1.07 0.38 0.00", "C -1.07 -0.38 0.00", "C -0.80 -1.84 0.00", "C 0.80 1.84 0.00", "C 1.53 -0.24 1.27", "C 1.53 -0.24 -1.27", "C -1.53 0.24 1.27", "C -1.53 0.24 -1.27", "C -0.01 -2.30 1.25", "C -0.01 -2.30 -1.25", "C 1.46 -1.78 1.25", "C 1.46 -1.78 -1.25", "C 0.01 2.30 1.25", "C 0.01 2.30 -1.25", "C -1.46 1.78 1.25", "C -1.46 1.78 -1.25", "C -0.74 -0.26 2.50", "C 0.73 0.26 2.50", "C 0.73 0.26 -2.50", "C -0.74 -0.26 -2.50"]}}, "notes_on_the_results": {"doubts": ["So whatever happens over about 5 Å from a core may owe more to the cell than to a lone dislocation."]}, "run_times": ["r²SCAN relaxation of the host alone in the dipole's cell, with a search for lower electronic states, in our DFT code (560 atoms): 339 s on 8 vCPUs (AMD EPYC).", "a search of a defect's sites and shapes, with the learned potential PET-MAD, 2 runs (560 to 576 atoms): 758 s each on 16 vCPUs (AMD EPYC, Intel Xeon).", "r²SCAN relaxation of the defect in the dipole's cell, with a search for lower electronic states, in our DFT code, 4 runs (561 atoms): 15 to 20 s each on one H100.", "relaxations with a learned potential, and not DFT, 10 runs (561 to 577 atoms): 16 to 42 s each on one shared H100.", "HSE06 single point of the defect in the dipole's cell, with a search for lower electronic states, in our DFT code, 3 runs (561 atoms): 21 to 24 s each on one H100.", "HSE06 single point of the host alone in the dipole's cell, with a search for lower electronic states, in our DFT code (560 atoms): 21 s on one H200.", "r²SCAN relaxation of carriers that the clean core traps, in the dipole's cell, with a search for lower electronic states, in our DFT code, 2 runs (560 atoms): 445 to 2,390 s each on 8 vCPUs (AMD EPYC).", "dielectric-dependent r²SCAN hybrid single point of the defect in the dipole's cell, with a search for lower electronic states, in our DFT code (561 atoms): 26 s on one H100.", "dielectric-dependent r²SCAN hybrid single point of the host alone in the dipole's cell, with a search for lower electronic states, in our DFT code (560 atoms): 33 s on one H200.", "r²SCAN relaxation of the host alone in the perfect supercell, with a search for lower electronic states, in our DFT code (576 atoms): 261 s on 8 vCPUs (AMD EPYC).", "r²SCAN relaxation of the defect in the perfect supercell, with a search for lower electronic states, in our DFT code, 10 runs (577 atoms): 14 to 25 s each on one H100.", "HSE06 single point of the defect in the perfect supercell, with a search for lower electronic states, in our DFT code, 3 runs (577 atoms): 22 to 27 s each on one H100.", "HSE06 single point of the host alone in the perfect supercell, with a search for lower electronic states, in our DFT code (576 atoms): 25 s on one H200.", "dielectric-dependent r²SCAN hybrid single point of the defect in the perfect supercell, with a search for lower electronic states, in our DFT code (577 atoms): 27 s on one H100.", "dielectric-dependent r²SCAN hybrid single point of the host alone in the perfect supercell, with a search for lower electronic states, in our DFT code (576 atoms): 42 s on one H200."]}